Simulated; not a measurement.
{"formula": "EuAcPd4", "space_group": "F-43m", "property": "plasma frequency and Fermi velocity", "method": {"name": "r²SCAN", "program": "The DFT code and BoltzTraP2 26.3.1", "known_error": "In our tests on 28 metals, its plasma frequencies missed the measured ones by 13% in the median and were mostly too high, most of all in the magnets Fe and FeSn, at 1.7 and 2.6 times the measured."}, "notes": ["BoltzTraP2 interpolated the bands from 72 irreducible k-points. The sums over the Fermi surface are at 300 K, without spin–orbit coupling. The plasma frequency is Drude's, unscreened. All electrons are taken to have one mean free path λ, which isn't calculated. Correlations that make electrons heavier are left out.", "These are the figures of the magnetic order that is given, and can change much with that order.", "The remaining notes are on the crystal's structure and ground state.", "r²SCAN puts Eu's filled 4f levels too high, which narrows the gap of a compound of divalent Eu or closes it, and its volume can be 5% too small.", "r²SCAN can choose the wrong magnetic order in a metal."], "caution": "The crystal's structure or ground state is in some doubt; see the notes after the results.", "values": {"plasma_frequency_eV": 3.57, "rms_fermi_velocity_1e5_m_per_s": 3.88, "resistivity_times_mean_free_path_1e-16_ohm_m2": 16.0, "spin_polarisation_of_current_percent": -8}, "structure": {"cell": {"a": 7.877}, "sites": [["Eu", "4a", 0, 0, 0], ["Ac", "4c", 0.25, 0.25, 0.25], ["Pd", "16e", 0.6254, 0.6254, 0.6254]], "relaxed_in": "r²SCAN", "starting_structure": "a calculated one from the Open Quantum Materials Database"}, "ground_state": {"method": "r²SCAN", "program": "dft", "energy_above_hull_meV_per_atom": 18, "magnetic_order": "ferromagnetic"}, "notes_on_the_results": {"notes": ["The mean plasma frequency is 2.42 eV for the majority spin and 2.62 eV for the minority spin, which add in squares. In these sums the two spins have 0.28 and 0.38 states per eV and atom, with root-mean-square velocities of 4.03 and 3.77 × 10⁵ m/s. With one relaxation time, the current's spin polarisation is 8%, in favour of the minority spin.", "The remaining notes are on the crystal's structure and ground state.", "Spin–orbit coupling takes the ground state's density of states at the Fermi level from 0.65 to 0.80 per eV per atom. So large a change may come from a sharp peak, and is then unreliable."]}, "run_times": {"this_property": ["r²SCAN single point with band energies, 2 runs (6 atoms, 1,024 k-points, spin-polarised): 2.8 min (bands at 72 k-points) and 3.0 min (bands at 35 k-points) on 4 vCPUs (Intel Xeon).", "r²SCAN single point with band energies (6 atoms, 1,024 k-points, bands at 320 k-points, spin-polarised): 80 s on 16 vCPUs (Intel Xeon).", "BoltzTraP2, band interpolation and Boltzmann transport, 2 runs (6 atoms, 18 bands): 11 s (35 irreducible k-points) and 11 s (72 irreducible k-points) on 4 vCPUs (AMD EPYC).", "Together these used 46 vCPU-minutes."]}}